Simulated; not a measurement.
{"material": "amorphous SiO₂/largely crystalline HfO₂ with an oxide layer of 75% Mg and 25% Sr", "family": "dipole layers between amorphous silica and largely crystalline hafnia", "design": {"dopant": "Sr", "codopant": "Mg", "share": 75}, "added_cations_1e14_per_cm2": {"Mg": 5.44, "Sr": 1.81}, "method": "Learned potentials made this structure. NEP89 quenched the two films, and PET-MAD relaxed them, and then, with every mass set to 25 u, melted the middle of the stack at 5000 K, held it at 3200 K for 4.5 ps, cooled it to 1400 K in 9 ps and then to 100 K, and relaxed it. r²SCAN at 500 eV (PAW, Γ point, dipole correction) then relaxed it for up to 12 steps, towards 0.12 eV/Å. Atoms tagged 0 stayed where the potentials put them, and those tagged 2 moved as one body. The undoped stacks' and crystalline oxides' values were calculated beforehand in the DFT code, with the same PAW files. A threshold shift is the vacuum step of a blank, which is the same stack with a layer of HfO₂, less this stack's.", "check_against_measurements": "This method missed its check: for six elements, differences between mean shifts were 0.32 V off, where 0.25 was allowed and predicting no change gives 0.44. That supports a large change's direction, and not its size. The other quantities are unchecked. Measured with Sr alone, in other stacks: the most negative of five caps of unknown dose (Kirsch et al., Applied Physics Letters, 2008), whose shifts were 0.25 to 0.6 V in size (Sivasubramani et al., VLSI Symposium 2007).", "limits": "There is no silicon channel, gate metal or fixed charge, and the layer was put at the interface by hand. The potentials have no explicit long-range electrostatics. PET-MAD's energies favour large dipoles more than r²SCAN's do, so it probably exaggerates differences between layers. The slab's free faces can set its gap. The melt's height is fixed by an assumed volume for each oxide, which the added thickness mostly repeats.", "note": "This is one small glass. Its step scatters from glass to glass by 0.6 to 1.2 V, depending on the layer, so only the mean of many is a prediction. A state's shares are as the DFT code divides it among the atoms, and another division would give other shares.", "zero_of_the_shifts": "The blank only adds HfO₂ to HfO₂, which should shift nothing, yet its vacuum step lies 0.26 ± 0.05 V from that of the stack with no layer, for an unknown cause. So the zero of these shifts is unsure by about that much, and those from the blank were mostly more negative than the measured ones.", "threshold_shift_of_all_cells_V": {"mean": -0.595, "standard_error": 0.08, "cells": 128, "mean_from_the_stack_with_no_layer": -0.33}, "r2SCAN": {"vacuum_step_hafnia_less_silica_eV": -1.34, "slab_gap_eV": 4.162, "highest_filled_state_shares": {"O": 0.94, "Si": 0.01, "Hf": 0.03, "Mg": 0.02, "Sr": 0.0}, "lowest_empty_state_shares": {"O": 0.4, "Si": 0.0, "Hf": 0.59, "Mg": 0.0, "Sr": 0.0}, "threshold_shift_V": -0.663, "largest_force_left_eV_per_angstrom": 0.116, "dopants": {"Mg": {"effective_coordination_number": 4.06, "oxygen_bond_angstrom": 2.02, "share_of_its_oxygens_on_Si": 0.67, "share_of_its_oxygens_on_Hf": 0.39}, "Sr": {"effective_coordination_number": 6.35, "oxygen_bond_angstrom": 2.62, "share_of_its_oxygens_on_Si": 0.62, "share_of_its_oxygens_on_Hf": 0.62}}, "Si_O_Si_bridges": 41, "oxygens_on_one_Si": 14, "O_O_bonds": 0}, "structure_from_the_learned_potentials": {"cell_angstrom": [10.5, 10.5, 29.0], "elements": "O O Si O Si Si Si O O O O Si O O O O O O O Si O Si O Si O Si Si O O Si O Si O O O O O Si O O Si O Si Si O O Si O O O O Si Si O O O Si O Si O O O O O O O O Si O Si Si O Hf O O Hf O Hf O O Hf O Hf O O O O O Hf Hf O O Hf O O O O Hf O O Hf O O O O O O O Hf Hf O O O O Hf O Hf O Hf Hf O O Hf Hf Hf O O Hf O O Hf O Hf O O O O Hf O Hf O O O O O O O O Mg O Mg Mg Mg O O O Sr Mg Sr Mg", "tags": "0111000110110110100101010110110110111100010001011111101100011000100111012211111112222121122112112121121111221221212222211222112122222111221121211111111111111111", "positions_angstrom": [[1.367, 3.552, 9.29], [0.331, 4.723, 11.482], [6.726, 5.115, 9.815], [6.711, 4.461, 13.734], [2.68, 0.043, 7.495], [1.785, 3.06, 7.794], [7.221, 2.867, 6.179], [4.554, 10.14, 13.229], [8.665, 0.199, 16.013], [1.906, 1.447, 7.727], [6.527, 9.568, 11.677], [5.86, 9.068, 13.046], [5.672, 4.278, 8.882], [1.411, 10.287, 16.314], [4.081, 5.299, 12.075], [3.459, 10.0, 8.841], [2.937, 4.31, 14.163], [0.466, 3.497, 6.869], [2.461, 7.602, 8.821], [1.819, 1.226, 15.7], [6.526, 1.433, 5.778], [3.613, 8.024, 16.35], [8.234, 2.994, 7.531], [7.791, 10.066, 10.777], [9.153, 5.465, 6.801], [4.757, 6.698, 11.577], [9.25, 1.792, 12.113], [6.089, 9.77, 7.012], [8.146, 1.121, 11.112], [4.435, 1.178, 13.94], [8.081, 5.749, 9.12], [0.152, 8.841, 11.15], [0.128, 2.098, 11.275], [5.876, 3.805, 6.392], [1.406, 5.203, 16.239], [0.058, 7.216, 11.203], [5.942, 6.34, 10.561], [1.048, 3.41, 10.894], [10.291, 7.312, 8.114], [7.688, 7.738, 7.59], [4.943, 3.433, 7.703], [9.336, 0.914, 13.509], [8.811, 6.591, 7.922], [9.366, 3.856, 6.649], [3.839, 0.305, 6.348], [3.835, 7.912, 10.924], [5.399, 0.698, 6.744], [2.471, 3.275, 11.657], [8.642, 5.811, 12.513], [8.784, 3.207, 12.699], [2.709, 7.989, 14.935], [10.261, 6.038, 12.265], [7.751, 4.426, 12.521], [5.242, 8.067, 8.802], [7.136, 4.154, 11.037], [2.832, 0.913, 14.399], [3.756, 8.474, 9.373], [8.5, 3.417, 5.26], [6.584, 8.789, 8.179], [4.47, 2.526, 13.021], [0.43, 6.358, 13.694], [1.533, 9.385, 7.199], [3.312, 3.668, 7.492], [7.314, 9.8, 9.228], [6.751, 8.97, 14.356], [0.505, 9.265, 9.592], [5.182, 1.82, 7.934], [9.301, 1.412, 15.088], [9.081, 9.271, 11.291], [3.519, 3.869, 12.734], [1.046, 8.33, 8.378], [1.135, 9.394, 12.275], [8.44, 9.689, 22.206], [4.942, 0.624, 23.733], [6.831, 9.327, 17.924], [1.237, 0.15, 18.384], [1.254, 9.438, 20.084], [5.174, 5.309, 17.968], [8.411, 9.434, 20.033], [5.144, 9.445, 20.024], [10.155, 2.818, 19.61], [10.187, 5.557, 21.924], [1.435, 4.438, 22.21], [3.19, 0.301, 21.922], [3.188, 5.548, 21.915], [10.106, 9.333, 18.094], [10.19, 0.306, 21.914], [5.625, 1.302, 15.018], [1.331, 5.492, 18.289], [6.689, 7.024, 23.306], [1.437, 0.623, 23.734], [8.665, 5.578, 16.237], [5.07, 0.006, 18.307], [1.435, 3.065, 23.684], [4.723, 1.734, 19.397], [10.219, 4.13, 18.035], [4.934, 3.066, 23.688], [8.469, 5.474, 18.243], [3.187, 3.022, 21.728], [3.148, 10.034, 18.611], [6.662, 2.751, 19.57], [8.436, 5.876, 23.74], [4.548, 9.388, 16.524], [1.377, 4.224, 20.042], [1.525, 6.914, 19.811], [10.124, 1.406, 18.096], [10.188, 8.28, 21.727], [6.688, 8.278, 21.723], [6.682, 7.97, 19.507], [10.189, 7.027, 23.312], [4.939, 5.875, 23.729], [4.735, 7.001, 19.351], [10.19, 3.03, 21.726], [8.53, 4.163, 20.066], [3.189, 7.021, 23.303], [3.189, 8.274, 21.719], [10.19, 1.773, 23.308], [6.69, 0.305, 21.916], [6.69, 1.771, 23.312], [3.181, 3.038, 19.64], [2.596, 2.122, 16.773], [8.44, 0.623, 23.734], [1.438, 9.688, 22.205], [3.189, 1.771, 23.312], [10.146, 8.014, 19.658], [3.191, 4.514, 18.171], [8.438, 8.318, 23.68], [3.102, 8.181, 19.579], [4.938, 8.316, 23.677], [8.441, 3.065, 23.682], [4.938, 4.433, 22.209], [6.69, 5.553, 21.918], [8.439, 4.44, 22.212], [1.596, 1.744, 19.624], [8.384, 1.64, 19.847], [6.782, 6.618, 17.918], [1.441, 8.317, 23.678], [4.94, 9.687, 22.206], [5.005, 4.195, 20.019], [8.459, 0.22, 18.356], [1.441, 5.876, 23.736], [8.518, 2.772, 15.46], [6.684, 3.026, 21.731], [8.407, 6.894, 19.826], [4.53, 6.69, 16.388], [6.7, 1.297, 17.933], [0.395, 1.952, 15.286], [2.497, 7.715, 17.56], [6.68, 10.216, 15.798], [10.212, 6.73, 18.052], [3.169, 3.93, 16.14], [2.093, 6.023, 14.554], [6.538, 3.181, 15.305], [5.136, 4.182, 16.289], [6.88, 4.094, 18.149], [5.295, 7.514, 12.905], [0.11, 8.04, 15.986], [10.001, 4.15, 15.956], [6.679, 6.479, 15.088], [2.57, 9.428, 13.499]]}, "structure_after_r2SCAN": {"cell_angstrom": [10.5, 10.5, 29.0], "elements": "O O Si O Si Si Si O O O O Si O O O O O O O Si O Si O Si O Si Si O O Si O Si O O O O O Si O O Si O Si Si O O Si O O O O Si Si O O O Si O Si O O O O O O O O Si O Si Si O Hf O O Hf O Hf O O Hf O Hf O O O O O Hf Hf O O Hf O O O O Hf O O Hf O O O O O O O Hf Hf O O O O Hf O Hf O Hf Hf O O Hf Hf Hf O O Hf O O Hf O Hf O O O O Hf O Hf O O O O O O O O Mg O Mg Mg Mg O O O Sr Mg Sr Mg", "tags": "0111000110110110100101010110110110111100010001011111101100011000100111012211111112222121122112112121121111221221212222211222112122222111221121211111111111111111", "positions_angstrom": [[1.367, 3.552, 9.29], [0.392, 4.701, 11.473], [6.729, 5.118, 9.798], [6.762, 4.462, 13.671], [2.68, 0.043, 7.495], [1.785, 3.06, 7.794], [7.221, 2.867, 6.179], [4.609, 10.195, 13.14], [8.734, 0.351, 15.838], [1.906, 1.447, 7.727], [6.53, 9.637, 11.606], [5.897, 9.117, 12.97], [5.672, 4.278, 8.882], [1.421, 10.421, 15.985], [4.097, 5.341, 11.978], [3.459, 10.0, 8.841], [2.958, 4.33, 14.014], [0.466, 3.497, 6.869], [2.461, 7.602, 8.821], [1.851, 1.366, 15.417], [6.526, 1.433, 5.778], [3.641, 8.128, 16.091], [8.234, 2.994, 7.531], [7.823, 10.082, 10.74], [9.153, 5.465, 6.801], [4.793, 6.735, 11.532], [9.297, 1.809, 12.001], [6.089, 9.77, 7.012], [8.217, 1.138, 10.986], [4.526, 1.258, 13.793], [8.081, 5.749, 9.12], [0.136, 8.82, 11.127], [0.21, 2.063, 11.223], [5.876, 3.805, 6.392], [1.473, 5.346, 16.009], [0.073, 7.196, 11.109], [5.982, 6.372, 10.529], [1.101, 3.393, 10.88], [10.291, 7.312, 8.114], [7.688, 7.738, 7.59], [4.943, 3.433, 7.703], [9.327, 0.948, 13.391], [8.811, 6.591, 7.922], [9.366, 3.856, 6.649], [3.839, 0.305, 6.348], [3.836, 7.939, 10.921], [5.399, 0.698, 6.744], [2.553, 3.245, 11.565], [8.655, 5.822, 12.406], [8.86, 3.24, 12.567], [2.737, 8.073, 14.691], [10.276, 6.029, 12.179], [7.783, 4.424, 12.455], [5.242, 8.067, 8.802], [7.116, 4.138, 11.001], [2.896, 1.065, 14.157], [3.756, 8.474, 9.373], [8.5, 3.417, 5.26], [6.584, 8.789, 8.179], [4.606, 2.591, 12.861], [0.429, 6.379, 13.598], [1.533, 9.385, 7.199], [3.312, 3.668, 7.492], [7.314, 9.8, 9.228], [6.854, 9.025, 14.227], [0.505, 9.265, 9.592], [5.182, 1.82, 7.934], [9.358, 1.565, 14.923], [9.067, 9.236, 11.285], [3.591, 3.886, 12.616], [1.046, 8.33, 8.378], [1.096, 9.382, 12.261], [8.487, 9.935, 21.892], [4.989, 0.87, 23.42], [6.874, 9.542, 17.608], [1.289, 0.371, 18.072], [1.303, 9.68, 19.778], [5.216, 5.481, 17.713], [8.448, 9.666, 19.734], [5.2, 9.694, 19.704], [10.206, 3.049, 19.308], [10.234, 5.803, 21.611], [1.483, 4.684, 21.896], [3.237, 0.547, 21.608], [3.235, 5.794, 21.602], [10.162, 9.555, 17.807], [10.237, 0.552, 21.6], [5.677, 1.37, 14.909], [1.385, 5.723, 18.029], [6.737, 7.27, 22.993], [1.485, 0.869, 23.421], [8.777, 5.833, 15.959], [5.093, 0.23, 17.98], [1.482, 3.311, 23.371], [4.758, 1.962, 19.066], [10.265, 4.353, 17.75], [4.982, 3.312, 23.374], [8.529, 5.706, 17.967], [3.235, 3.268, 21.414], [3.185, 10.242, 18.301], [6.714, 2.972, 19.255], [8.484, 6.123, 23.427], [4.557, 9.486, 16.262], [1.415, 4.453, 19.754], [1.567, 7.147, 19.562], [10.177, 1.632, 17.804], [10.236, 8.526, 21.414], [6.736, 8.524, 21.41], [6.718, 8.195, 19.198], [10.237, 7.273, 22.999], [4.986, 6.121, 23.416], [4.782, 7.234, 19.063], [10.237, 3.276, 21.413], [8.574, 4.41, 19.761], [3.237, 7.268, 22.989], [3.236, 8.52, 21.406], [10.238, 2.019, 22.994], [6.738, 0.551, 21.603], [6.737, 2.017, 22.998], [3.216, 3.234, 19.354], [2.599, 2.205, 16.561], [8.487, 0.869, 23.42], [1.486, 9.934, 21.892], [3.236, 2.017, 22.999], [10.2, 8.247, 19.361], [3.221, 4.71, 17.921], [8.486, 8.564, 23.366], [3.142, 8.401, 19.283], [4.985, 8.562, 23.364], [8.488, 3.311, 23.368], [4.986, 4.68, 21.896], [6.737, 5.799, 21.604], [8.486, 4.686, 21.898], [1.636, 1.968, 19.328], [8.438, 1.885, 19.556], [6.814, 6.816, 17.618], [1.488, 8.563, 23.365], [4.988, 9.934, 21.892], [5.074, 4.419, 19.702], [8.515, 0.447, 18.084], [1.488, 6.122, 23.422], [8.594, 2.924, 15.312], [6.731, 3.272, 21.417], [8.447, 7.139, 19.516], [4.544, 6.784, 16.11], [6.754, 1.521, 17.65], [0.456, 2.121, 14.991], [2.535, 7.845, 17.308], [6.789, 10.298, 15.622], [10.273, 6.949, 17.78], [3.171, 4.037, 15.97], [2.171, 6.112, 14.337], [6.592, 3.239, 15.296], [5.119, 4.253, 16.118], [6.971, 4.288, 17.812], [5.348, 7.558, 12.841], [0.059, 8.169, 15.653], [10.074, 4.372, 15.679], [6.74, 6.561, 14.892], [2.608, 9.553, 13.362]]}, "run_times": ["melt and quench of 2 cells with the learned potential PET-MAD, 64 runs (160 atoms): 2,382 to 5,599 s each on 4 vCPUs (AMD EPYC, Intel Xeon).", "r²SCAN relaxation, 128 runs (160 atoms): 110 to 929 s each on 16 vCPUs (AMD EPYC, Intel Xeon).", "HSE06 single point, 4 runs (160 atoms): 426 to 671 s each on 16 vCPUs (AMD EPYC)."]}